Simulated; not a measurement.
{"material": "amorphous SiO₂/largely crystalline HfO₂ with an oxide layer of 75% Zr and 25% Ce", "family": "dipole layers between amorphous silica and largely crystalline hafnia", "design": {"dopant": "Ce", "codopant": "Zr", "share": 75}, "added_cations_1e14_per_cm2": {"Ce": 1.81, "Zr": 5.44}, "method": "Learned potentials made this structure. NEP89 quenched the two films, and PET-MAD relaxed them, and then, with every mass set to 25 u, melted the middle of the stack at 5000 K, held it at 3200 K for 4.5 ps, cooled it to 1400 K in 9 ps and then to 100 K, and relaxed it. r²SCAN at 500 eV (PAW, Γ point, dipole correction) then relaxed it for up to 12 steps, towards 0.12 eV/Å. Atoms tagged 0 stayed where the potentials put them, and those tagged 2 moved as one body. The undoped stacks' and crystalline oxides' values were calculated beforehand in the DFT code, with the same PAW files. A threshold shift is the vacuum step of a blank, which is the same stack with a layer of HfO₂, less this stack's.", "check_against_measurements": "This method missed its check: for six elements, differences between mean shifts were 0.32 V off, where 0.25 was allowed and predicting no change gives 0.44. That supports a large change's direction, and not its size. The other quantities are unchecked. No measured shift was compared for Ce. No measured shift was compared for Zr.", "limits": "There is no silicon channel, gate metal or fixed charge, and the layer was put at the interface by hand. The potentials have no explicit long-range electrostatics. PET-MAD's energies favour large dipoles more than r²SCAN's do, so it probably exaggerates differences between layers. The slab's free faces can set its gap. The melt's height is fixed by an assumed volume for each oxide, which the added thickness mostly repeats.", "note": "This is one small glass. Its step scatters from glass to glass by 0.6 to 1.2 V, depending on the layer, so only the mean of many is a prediction. A state's shares are as the DFT code divides it among the atoms, and another division would give other shares.", "zero_of_the_shifts": "The blank only adds HfO₂ to HfO₂, which should shift nothing, yet its vacuum step lies 0.26 ± 0.05 V from that of the stack with no layer, for an unknown cause. So the zero of these shifts is unsure by about that much, and those from the blank were mostly more negative than the measured ones.", "threshold_shift_of_all_cells_V": {"mean": -0.289, "standard_error": 0.06, "cells": 124, "mean_from_the_stack_with_no_layer": -0.02}, "r2SCAN": {"vacuum_step_hafnia_less_silica_eV": -0.071, "slab_gap_eV": 0.995, "highest_filled_state_shares": {"O": 0.95, "Si": 0.0, "Hf": 0.05, "Ce": 0.0, "Zr": 0.0}, "lowest_empty_state_shares": {"O": 0.03, "Si": 0.0, "Hf": 0.0, "Ce": 0.97, "Zr": 0.0}, "threshold_shift_V": -1.318, "largest_force_left_eV_per_angstrom": 0.095, "dopants": {"Ce": {"effective_coordination_number": 3.48, "oxygen_bond_angstrom": 2.124, "share_of_its_oxygens_on_Si": 0.38, "share_of_its_oxygens_on_Hf": 0.62}, "Zr": {"effective_coordination_number": 4.8, "oxygen_bond_angstrom": 2.058, "share_of_its_oxygens_on_Si": 0.48, "share_of_its_oxygens_on_Hf": 0.55}}, "Si_O_Si_bridges": 38, "oxygens_on_one_Si": 20, "O_O_bonds": 0}, "structure_from_the_learned_potentials": {"cell_angstrom": [10.5, 10.5, 29.0], "elements": "O O O Si O O Si Si O O O O O O Si O O Si Si O O O Si O O Si Si Si Si O O O Si Si O O O O O O O O O Si O Si O O O O O O Si Si Si O Si O Si O Si O O Si O Si Si O O O O O O O Hf O O O Hf O O O Hf O O O O Hf Hf Hf O Hf Hf Hf O Hf Hf O Hf O Hf Hf O O O Hf Hf O O O O O Hf O O O Hf O O O Hf Hf O Hf O Hf Hf O O O O O O O O O Hf O O O O O O O O O O O Ce Zr O Ce O O O O Zr Zr O O Zr O O Zr O Zr O O", "tags": "001010111011001110000110000011110101011110001100110011000111111100001100212122211211121222112121112111212212211112122212222121111112221122221212111111111111111111111111", "positions_angstrom": [[1.993, 1.491, 8.788], [4.124, 2.274, 7.391], [3.025, 1.165, 12.326], [9.264, 4.665, 5.867], [8.624, 8.896, 9.874], [5.684, 2.677, 5.36], [4.555, 9.983, 9.499], [2.731, 1.42, 13.928], [8.1, 0.764, 10.319], [8.797, 4.752, 7.421], [9.27, 2.063, 12.948], [0.488, 8.013, 10.129], [2.145, 7.383, 7.851], [10.11, 0.345, 8.543], [7.427, 5.598, 10.699], [8.794, 6.434, 10.392], [3.038, 3.614, 9.721], [0.971, 0.713, 7.78], [4.201, 2.12, 5.785], [4.209, 0.537, 5.423], [8.827, 8.846, 5.876], [3.252, 6.274, 14.0], [8.677, 10.279, 9.117], [0.707, 1.694, 6.498], [6.186, 9.282, 5.856], [2.077, 8.446, 6.618], [9.853, 7.606, 6.186], [4.667, 9.713, 6.244], [6.573, 0.955, 11.087], [6.136, 6.464, 11.15], [0.586, 3.739, 11.115], [6.954, 4.789, 9.347], [0.854, 7.152, 8.816], [1.858, 4.526, 10.426], [7.365, 2.613, 7.49], [7.93, 4.717, 11.983], [4.688, 10.034, 7.832], [0.709, 0.808, 11.001], [1.624, 9.472, 12.542], [5.446, 8.052, 13.096], [5.454, 0.76, 9.937], [10.065, 7.369, 7.812], [2.804, 2.816, 5.212], [7.881, 3.848, 8.408], [8.936, 3.141, 9.437], [10.036, 1.285, 14.19], [1.689, 9.894, 7.223], [1.978, 3.761, 7.489], [2.643, 5.01, 11.742], [5.27, 8.702, 10.23], [3.549, 8.567, 5.943], [7.71, 10.076, 7.88], [5.125, 7.682, 11.501], [2.63, 6.402, 12.536], [2.926, 2.761, 8.358], [8.186, 3.61, 5.194], [1.425, 3.113, 6.104], [3.071, 10.069, 10.216], [8.479, 6.973, 16.151], [9.397, 8.135, 12.318], [9.472, 7.875, 10.758], [1.115, 1.369, 14.04], [6.321, 10.491, 12.356], [2.11, 0.095, 11.459], [9.304, 6.249, 5.45], [7.235, 2.443, 5.868], [7.643, 9.903, 6.269], [7.726, 0.898, 5.577], [1.224, 5.674, 9.462], [0.586, 4.531, 14.736], [0.268, 4.088, 5.533], [0.856, 7.983, 5.635], [8.438, 4.886, 23.754], [9.264, 8.347, 20.0], [1.893, 3.133, 23.378], [5.659, 4.685, 13.982], [8.435, 1.387, 23.75], [0.422, 10.134, 21.993], [9.808, 8.383, 22.279], [4.617, 1.101, 20.047], [1.778, 5.989, 18.38], [0.42, 3.135, 21.991], [5.022, 6.441, 14.811], [4.537, 10.0, 17.825], [1.657, 3.243, 17.272], [3.145, 10.141, 21.795], [7.073, 9.909, 18.312], [1.894, 10.134, 23.38], [1.894, 6.633, 23.374], [7.145, 6.634, 23.382], [4.518, 7.123, 17.909], [5.758, 1.127, 18.391], [4.56, 8.386, 22.276], [3.242, 10.168, 19.68], [3.188, 8.386, 23.746], [8.583, 10.298, 19.662], [8.609, 6.46, 19.45], [7.271, 1.564, 19.68], [7.141, 3.133, 23.379], [3.564, 0.175, 14.661], [8.547, 3.157, 19.779], [8.473, 0.004, 16.356], [0.745, 1.385, 23.806], [6.025, 1.967, 14.42], [3.188, 4.883, 23.744], [9.808, 1.384, 22.279], [0.738, 1.585, 18.025], [5.997, 8.388, 23.806], [5.67, 3.133, 21.988], [4.266, 8.443, 20.251], [9.737, 1.42, 20.19], [2.345, 8.691, 18.484], [6.955, 3.362, 13.29], [3.147, 6.636, 21.79], [9.675, 4.908, 20.175], [5.673, 6.636, 21.992], [4.555, 1.383, 22.279], [0.747, 4.887, 23.804], [1.069, 6.781, 12.792], [8.396, 10.134, 21.795], [7.143, 10.134, 23.378], [9.806, 4.884, 22.279], [8.438, 8.384, 23.752], [5.99, 8.477, 17.273], [0.747, 8.381, 23.805], [3.211, 6.873, 19.481], [8.351, 3.396, 16.502], [9.58, 3.065, 18.044], [9.343, 6.899, 14.768], [1.795, 0.968, 19.489], [6.543, 4.151, 16.778], [8.395, 6.634, 21.796], [0.422, 6.634, 21.984], [5.996, 4.884, 23.803], [6.651, 9.84, 15.613], [4.611, 2.372, 17.391], [4.559, 4.884, 22.274], [5.994, 1.384, 23.805], [3.141, 3.13, 21.791], [3.187, 1.386, 23.754], [7.258, 4.683, 19.369], [8.392, 3.138, 21.794], [4.572, 8.376, 15.595], [5.674, 10.135, 21.986], [9.513, 1.812, 15.635], [6.651, 2.474, 11.54], [4.422, 5.241, 19.786], [1.446, 8.24, 15.409], [1.798, 5.075, 16.554], [2.703, 9.288, 16.546], [9.588, 10.205, 14.439], [9.908, 5.202, 13.329], [3.238, 2.803, 14.546], [8.963, 5.889, 17.296], [4.233, 5.155, 16.265], [6.857, 7.106, 18.647], [9.827, 2.215, 10.934], [0.344, 8.543, 13.755], [8.371, 4.069, 14.589], [9.664, 0.153, 17.961], [5.685, 5.394, 18.235], [7.357, 1.658, 16.938], [3.533, 7.354, 11.569], [4.87, 3.196, 15.659], [6.799, 6.856, 15.924], [5.42, 9.968, 14.097], [8.561, 8.474, 16.734], [1.675, 0.417, 16.719]]}, "structure_after_r2SCAN": {"cell_angstrom": [10.5, 10.5, 29.0], "elements": "O O O Si O O Si Si O O O O O O Si O O Si Si O O O Si O O Si Si Si Si O O O Si Si O O O O O O O O O Si O Si O O O O O O Si Si Si O Si O Si O Si O O Si O Si Si O O O O O O O Hf O O O Hf O O O Hf O O O O Hf Hf Hf O Hf Hf Hf O Hf Hf O Hf O Hf Hf O O O Hf Hf O O O O O Hf O O O Hf O O O Hf Hf O Hf O Hf Hf O O O O O O O O O Hf O O O O O O O O O O O Ce Zr O Ce O O O O Zr Zr O O Zr O O Zr O Zr O O", "tags": "001010111011001110000110000011110101011110001100110011000111111100001100212122211211121222112121112111212212211112122212222121111112221122221212111111111111111111111111", "positions_angstrom": [[1.993, 1.491, 8.788], [4.124, 2.274, 7.391], [3.237, 1.284, 12.119], [9.264, 4.665, 5.867], [8.651, 9.056, 10.013], [5.684, 2.677, 5.36], [4.643, 10.053, 9.477], [3.015, 1.63, 13.716], [8.105, 0.942, 10.216], [8.797, 4.752, 7.421], [9.426, 2.168, 12.798], [0.549, 8.116, 10.064], [2.145, 7.383, 7.851], [10.11, 0.345, 8.543], [7.586, 5.689, 10.604], [8.907, 6.561, 10.235], [3.105, 3.638, 9.695], [0.971, 0.713, 7.78], [4.201, 2.12, 5.785], [4.209, 0.537, 5.423], [8.827, 8.846, 5.876], [3.542, 6.42, 13.956], [8.66, 10.352, 9.118], [0.707, 1.694, 6.498], [6.186, 9.282, 5.856], [2.077, 8.446, 6.618], [9.853, 7.606, 6.186], [4.667, 9.713, 6.244], [6.602, 1.17, 10.98], [6.343, 6.579, 11.11], [0.72, 3.781, 11.117], [6.998, 4.845, 9.321], [0.854, 7.152, 8.816], [1.977, 4.578, 10.435], [7.365, 2.613, 7.49], [8.19, 4.807, 11.83], [4.688, 10.034, 7.832], [0.824, 0.827, 10.964], [1.843, 9.581, 12.526], [5.696, 8.237, 13.012], [5.468, 0.898, 9.858], [10.065, 7.369, 7.812], [2.804, 2.816, 5.212], [7.881, 3.848, 8.408], [9.018, 3.2, 9.38], [10.333, 1.477, 13.994], [1.689, 9.894, 7.223], [1.978, 3.761, 7.489], [2.792, 5.091, 11.723], [5.459, 8.833, 10.193], [3.549, 8.567, 5.943], [7.71, 10.076, 7.88], [5.349, 7.809, 11.454], [2.888, 6.497, 12.502], [2.926, 2.761, 8.358], [8.186, 3.61, 5.194], [1.425, 3.113, 6.104], [3.157, 10.072, 10.151], [8.853, 7.231, 16.028], [9.592, 8.094, 12.316], [9.561, 7.97, 10.742], [1.393, 1.655, 13.797], [6.472, 10.701, 12.251], [2.259, 0.168, 11.397], [9.304, 6.249, 5.45], [7.235, 2.443, 5.868], [7.643, 9.903, 6.269], [7.726, 0.898, 5.577], [1.269, 5.714, 9.504], [0.763, 4.724, 14.695], [0.268, 4.088, 5.533], [0.856, 7.983, 5.635], [9.082, 5.3, 23.526], [9.848, 8.761, 19.788], [2.538, 3.547, 23.15], [5.953, 4.946, 13.89], [9.08, 1.801, 23.522], [1.066, 10.548, 21.765], [10.453, 8.798, 22.051], [5.199, 1.486, 19.853], [2.299, 6.376, 18.225], [1.064, 3.55, 21.763], [5.34, 6.706, 14.747], [5.036, 10.344, 17.64], [2.182, 3.594, 17.029], [3.789, 10.555, 21.567], [7.598, 10.253, 18.138], [2.539, 10.548, 23.152], [2.539, 7.047, 23.146], [7.789, 7.048, 23.154], [5.028, 7.419, 17.736], [6.292, 1.478, 18.186], [5.205, 8.8, 22.048], [3.811, 10.565, 19.482], [3.833, 8.8, 23.518], [9.137, 10.715, 19.457], [9.14, 6.88, 19.34], [7.851, 1.976, 19.435], [7.786, 3.547, 23.151], [3.828, 0.386, 14.472], [9.122, 3.576, 19.565], [8.885, 0.279, 16.208], [1.39, 1.799, 23.578], [6.275, 2.201, 14.349], [3.833, 5.297, 23.516], [10.452, 1.798, 22.051], [1.239, 1.96, 17.826], [6.642, 8.802, 23.579], [6.315, 3.547, 21.76], [4.866, 8.826, 20.011], [10.342, 1.838, 19.931], [2.845, 9.046, 18.354], [7.123, 3.545, 13.159], [3.791, 7.05, 21.562], [10.272, 5.319, 19.931], [6.317, 7.05, 21.764], [5.2, 1.797, 22.051], [1.392, 5.301, 23.576], [1.343, 6.914, 12.764], [9.04, 10.548, 21.567], [7.788, 10.548, 23.15], [10.451, 5.299, 22.051], [9.083, 8.798, 23.524], [6.444, 8.816, 17.157], [1.392, 8.796, 23.577], [3.762, 7.244, 19.336], [8.744, 3.68, 16.295], [10.066, 3.427, 17.77], [9.717, 7.08, 14.657], [2.384, 1.367, 19.226], [6.927, 4.39, 16.694], [9.039, 7.048, 21.568], [1.067, 7.048, 21.757], [6.641, 5.298, 23.575], [7.052, 10.092, 15.467], [4.981, 2.569, 17.201], [5.204, 5.298, 22.046], [6.639, 1.798, 23.577], [3.786, 3.544, 21.563], [3.832, 1.8, 23.526], [7.794, 5.098, 19.295], [9.037, 3.552, 21.566], [4.916, 8.667, 15.473], [6.319, 10.549, 21.758], [9.862, 2.067, 15.416], [6.636, 2.696, 11.415], [4.977, 5.606, 19.648], [1.78, 8.433, 15.372], [2.105, 5.487, 16.412], [3.073, 9.586, 16.405], [9.945, 10.398, 14.285], [10.17, 5.341, 13.194], [3.566, 3.012, 14.288], [9.373, 6.145, 17.132], [4.563, 5.442, 16.159], [7.387, 7.494, 18.501], [9.968, 2.258, 10.828], [0.585, 8.639, 13.752], [8.613, 4.28, 14.369], [10.16, 0.507, 17.734], [6.25, 5.742, 18.118], [7.793, 1.949, 16.733], [3.776, 7.413, 11.503], [5.084, 3.49, 15.539], [7.179, 7.121, 15.802], [5.712, 10.195, 14.034], [9.005, 8.741, 16.556], [2.075, 0.73, 16.502]]}, "run_times": ["melt and quench of 2 cells with the learned potential PET-MAD, 64 runs (168 atoms): 2,177 to 7,781 s each on 4 vCPUs (AMD EPYC, Intel Xeon).", "r²SCAN relaxation, 128 runs (168 atoms): 385 to 3,536 s each on 16 vCPUs (AMD EPYC, Intel Xeon).", "HSE06 single point, 4 runs (168 atoms): 550 to 2,776 s each on 16 vCPUs (AMD EPYC, Intel Xeon)."]}